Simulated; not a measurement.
{"title": "Ge₂H₆(g) + H* → GeH₃* + GeH₄(g), at a surface Sn atom next to Ge on H-covered Ge(001)-2×1", "sort": "exchange with a surface group", "process": "epitaxy on Ge from the vapour, or its doping, pretreatment or contamination", "equation": "Ge₂H₆(g) + H* → GeH₃* + GeH₄(g)", "surface": "H-covered Ge(001)-2×1: rows of dimers, eight to a cell. Each dangling bond bears H. The site is the two atoms of one dimer (Sn and Ge), which each bear H. The step takes place at the first of those two atoms. In the equation, * marks a group on the surface.", "molecules": ["digermane"], "series": [{"series": "exchange with a surface group, as the site's atoms change (reaction: Ge₂H₆(g) + H* → GeH₃* + GeH₄(g); crystal: Ge; face: (001)-2×1; cover of the other sites: H)", "what_changes": "the site's atoms", "here": "at a surface Sn atom next to Ge"}, {"series": "exchange with a surface group, as the reaction changes (crystal: Ge; face: (001)-2×1; cover of the other sites: H; at a surface Sn atom next to Ge)", "what_changes": "the reaction", "here": "Ge₂H₆(g) + H* → GeH₃* + GeH₄(g)"}], "method": {"slab": "The slab has 7 atomic layers, and was built at the bulk's r²SCAN+rVV10 lattice constants. Its lowest two layers are held, as is the underside's ending of H. The top's reconstruction and cover were chosen, and weren't tested against others. For this record DFT relaxed all but the 64 held atoms of the slab's 160 (SnGe₁₁₁H₄₈), in a periodic cell of 16.00 by 16.00 Å at 90° (2.56 nm²) that is 27.5 Å high.", "dft": "Plane-wave PAW DFT in our DFT code, with a cutoff of 510 eV (around which the plane waves fade out), the single k-point (0.25, 0.25), Gaussian smearing of 0.02 eV and a dipole correction. Each gas is one molecule in a box, at the same cutoff. Structures were converged on r²SCAN+rVV10's own forces, to 0.03 eV/Å unless a doubt says otherwise, by our optimiser, in which a learned potential only chooses the next point. Each energy is then a single point with a search for lower electronic states, magnetic ones included. The values in HSE06-D3(BJ), rev-vdW-DF2, RPBE and ωB97M-V are such single points on r²SCAN+rVV10's structures, and not those methods' own minima or saddles. RPBE has no dispersion term, so can put a state that dispersion binds, as it does a large adsorbed molecule, far too high.", "search": "Paths were searched with the potential PET-MAD (PET-MAD-S 1.6, learned from r²SCAN without spin), with D3(BJ) added. From 2 choices of reacting atoms it relaxed 112 poses with the bonds half made, tried to climb from 16 of them to saddles, and drove the bonds from 10 other starts, and found 6 paths, repeats included. The choices were of these sorts: the two bonds swap partners; the molecule's Ge atom gives one of its own H atoms to the leaving group, and takes the surface's. 5 of the lowest paths were then tried in DFT. The record gives one that runs downhill from the gas if there is one, and otherwise the lowest, preferring those without side reactions. Each saddle has a negative curvature in DFT, and was followed down on both sides. A lower path, or another reaction altogether, may exist. Any barrier between the gas and the path's start wasn't searched for in DFT.", "clusters": "A value “on a cluster” is the slab's in ωB97M-V, plus the named method's less ωB97M-V's on H16Ge5Sn, which is cut from each structure around the reacting atoms, with H on its 8 cut bonds. A gas is its own cluster. Those runs are our DFT code's, all-electron and scalar-relativistic, with the functionals in x2c-TZVPPall with added diffuse functions, and with no counterpoise correction. CCSD(T) is on restricted Hartree–Fock orbitals, with a frozen core and frozen natural orbitals, in x2c-TZVPPall, and MP2 adds the step to x2c-QZVPPall with diffuse functions, without extrapolating. Whatever the cluster leaves out, such as most of a molecule's binding by dispersion, stays the hybrid's. As a test of the cut, the change from r²SCAN+rVV10 to ωB97M-V in the barrier differs by 0.04 eV between cluster and slab, or 2% of that value.", "zero_point_terms": "They are harmonic, from the vibrations of 14 atoms at and around the reacting bonds, with all the others held. Each is for r²SCAN+rVV10's own states, and needn't suit a method whose value is between others.", "warnings": "The optimiser's points go through the program's interface for dynamics, which can warn of a trajectory's energy whenever the search jumps to an unrelated structure. A real change of electronic state at a given structure shows against its single point, and is then listed as a doubt."}, "known_errors": ["This sort of step hasn't been checked against measurements. Where 17 of our saddles' energies from the gas were set against experiments, mostly for small molecules on silicon and metals, r²SCAN+rVV10 was off by 0.38 eV on average (70% of their mean size), and too low in 16. On the same structures the error was 0.30 eV (55%) in rev-vdW-DF2, 0.28 eV (51%) in RPBE.", "In 94 random steps of this kind, a second search with two to four times the tries found a path more than 0.1 eV lower, or one with no barrier, in 6, where barriers averaged 1.0 eV. Six slower ones hadn't ended, and neither search can find a mechanism that wasn't among its routes.", "On our structures, mostly of non-metals, VASP's single points repeated 133 of r²SCAN+rVV10's barriers to 0.008 eV on average (1% of their mean size), and 159 reaction energies to 0.012 eV (1%). A finer k-mesh moved such values by under 0.01 eV on average (under 1%), and by 0.17 eV at most.", "Energies are electronic ones, extrapolated to no smearing, with no zero-point, thermal or entropy terms and no spin–orbit coupling. They hold for this slab and coverage, and the slab's size wasn't varied for this case."], "doubts": ["Some of these results are doubtful; see the notes after them."], "reacting_bonds": {"site_and_mechanism": "the molecule's Ge atom gives one of its own H atoms to the leaving group, and takes the surface's", "bonds_to_form": ["Ge161–Sn11", "Ge161–H159", "H166–Ge162"], "bonds_to_break": ["Ge161–Ge162", "Ge161–H166", "Sn11–H159"]}, "outcome": "One saddle was found on the path.", "values": [{"quantity": "barrier", "definition": "The energy of the saddle less that of the adsorbed complex. The path itself starts 0.04 eV above the latter, and no barrier between those two was calculated.", "eV": {"r²SCAN+rVV10": 1.61, "CCSD(T) on a cluster": 1.8, "HSE06-D3(BJ)": 1.69, "rev-vdW-DF2": 1.42, "RPBE": 1.24, "ωB97M-V": 1.79}, "agreement": "The slab's 4 methods with dispersion span 0.37 eV, or 23% of r²SCAN+rVV10's value.", "zero_point_term_to_add_eV": {"r²SCAN+rVV10": -0.1}}, {"quantity": "saddle's energy from the gas", "definition": "The energy of the saddle less that of the reactants apart. It's negative where the saddle lies below the gas's level.", "eV": {"r²SCAN+rVV10": 1.26, "CCSD(T) on a cluster": 1.34, "HSE06-D3(BJ)": 1.15, "rev-vdW-DF2": 1.11, "RPBE": 1.58, "ωB97M-V": 1.32}, "agreement": "The slab's 4 methods with dispersion agree on the sign, and span 0.21 eV, or 17% of r²SCAN+rVV10's value. RPBE, without dispersion, has the same sign as r²SCAN+rVV10.", "zero_point_term_to_add_eV": {"r²SCAN+rVV10": -0.07}}, {"quantity": "reverse barrier", "definition": "The energy of the saddle less that of the path's end.", "eV": {"r²SCAN+rVV10": 0.73, "CCSD(T) on a cluster": 0.73, "HSE06-D3(BJ)": 0.73, "rev-vdW-DF2": 0.73, "RPBE": 0.69, "ωB97M-V": 0.68}, "agreement": "The slab's 4 methods with dispersion span 0.05 eV, or 7% of r²SCAN+rVV10's value.", "zero_point_term_to_add_eV": {"r²SCAN+rVV10": -0.03}}, {"quantity": "largest rise", "definition": "Each method's own largest rise from one state to a later one, between the reactants and the products, among the states that it calculated. In r²SCAN+rVV10 it's from the adsorbed complex to the saddle.", "eV": {"r²SCAN+rVV10": 1.61, "CCSD(T) on a cluster": 1.8, "HSE06-D3(BJ)": 1.69, "rev-vdW-DF2": 1.42, "RPBE": 1.58, "ωB97M-V": 1.79}, "agreement": "The slab's 4 methods with dispersion span 0.37 eV, or 23% of r²SCAN+rVV10's value.", "zero_point_term_to_add_eV": {"r²SCAN+rVV10": -0.1}}, {"quantity": "adsorption energy", "definition": "The energy of the adsorbed complex less that of the reactants apart. It's negative where the gas binds, before it reacts. Only places near the reacting sites were searched.", "eV": {"r²SCAN+rVV10": -0.35, "CCSD(T) on a cluster": -0.46, "HSE06-D3(BJ)": -0.54, "rev-vdW-DF2": -0.31, "RPBE": 0.34, "ωB97M-V": -0.47}, "agreement": "The slab's 4 methods with dispersion agree on the sign, and span 0.23 eV, or 66% of r²SCAN+rVV10's value. RPBE, without dispersion, has the opposite sign to r²SCAN+rVV10.", "zero_point_term_to_add_eV": {"r²SCAN+rVV10": 0.03}}, {"quantity": "reaction energy", "definition": "The energy of the products apart less that of the reactants apart. It's negative where the step releases energy. The surface after was relaxed from this path's end, and may not be in its lowest form.", "eV": {"r²SCAN+rVV10": 0.7, "CCSD(T) on a cluster": 0.84, "HSE06-D3(BJ)": 0.68, "rev-vdW-DF2": 0.53, "RPBE": 0.75, "ωB97M-V": 0.87}, "agreement": "The slab's 4 methods with dispersion agree on the sign, and span 0.34 eV, or 49% of r²SCAN+rVV10's value. RPBE, without dispersion, has the same sign as r²SCAN+rVV10.", "zero_point_term_to_add_eV": {"r²SCAN+rVV10": -0.07}}, {"quantity": "reaction energy to the lowest product found", "definition": "The same equation's energy, to the lowest product of a separate search over sites and conformers, which a learned potential proposed and DFT relaxed. No path to that product was calculated. This case's series take this value. In it Sn11 is bonded to Ge161, Ge27, Ge23 and Ge12; Ge161 is bonded to H166, H167, H168 and Sn11.", "eV": {"r²SCAN+rVV10": -0.38, "HSE06-D3(BJ)": -0.47, "rev-vdW-DF2": -0.4, "RPBE": -0.27, "ωB97M-V": -0.38}, "agreement": "The slab's 4 methods with dispersion agree on the sign, and span 0.09 eV, or 24% of r²SCAN+rVV10's value. RPBE, without dispersion, has the same sign as r²SCAN+rVV10."}, {"quantity": "reaction energy before anything leaves", "definition": "The energy of the path's end less that of the reactants apart.", "eV": {"r²SCAN+rVV10": 0.53, "CCSD(T) on a cluster": 0.61, "HSE06-D3(BJ)": 0.43, "rev-vdW-DF2": 0.38, "RPBE": 0.89, "ωB97M-V": 0.65}, "agreement": "The slab's 4 methods with dispersion agree on the sign, and span 0.27 eV, or 51% of r²SCAN+rVV10's value. RPBE, without dispersion, has the same sign as r²SCAN+rVV10.", "zero_point_term_to_add_eV": {"r²SCAN+rVV10": -0.04}}, {"quantity": "desorption energy of what leaves", "definition": "The energy of the products apart less that of the path's end. It includes the surface's relaxation afterwards, and no barrier to it was searched for.", "eV": {"r²SCAN+rVV10": 0.17, "CCSD(T) on a cluster": 0.22, "HSE06-D3(BJ)": 0.25, "rev-vdW-DF2": 0.15, "RPBE": -0.14, "ωB97M-V": 0.22}, "agreement": "The slab's 4 methods with dispersion agree on the sign, and span 0.10 eV, or 59% of r²SCAN+rVV10's value. RPBE, without dispersion, has the opposite sign to r²SCAN+rVV10.", "zero_point_term_to_add_eV": {"r²SCAN+rVV10": -0.02}}], "rate_constants": {"about": "log₁₀ of rates in s⁻¹ over one saddle at one site, by harmonic transition-state theory. Each takes its method's energies, and r²SCAN+rVV10's quantum vibrations of the atoms that the zero-point terms cover, with those under 50 cm⁻¹ raised to that. The spread is that of the methods with dispersion. It isn't the whole error, since tunnelling, other paths, anharmonic motion and the other atoms' entropy are left out. None is given where a barrier is too low for the theory, or from a molecule that the method binds by under 3kT. They haven't been checked against measurements, and aren't rates of growth or etching.", "tables": [{"of": "From the gas over the saddle. It's for a free site and an ideal gas at 1 Torr, and holds while adsorbed molecules mostly desorb again. None is given where they would mostly fill the site.", "rates": [{"celsius": 300, "log10_per_second": {"r²SCAN+rVV10": -8.3, "CCSD(T) on a cluster": -9.0, "HSE06-D3(BJ)": -7.4, "rev-vdW-DF2": -7.0, "RPBE": -11.1, "ωB97M-V": -8.9}, "spread_in_decades": 2.0}, {"celsius": 400, "log10_per_second": {"r²SCAN+rVV10": -6.6, "CCSD(T) on a cluster": -7.2, "HSE06-D3(BJ)": -5.8, "rev-vdW-DF2": -5.4, "RPBE": -9.0, "ωB97M-V": -7.1}, "spread_in_decades": 1.8}, {"celsius": 500, "log10_per_second": {"r²SCAN+rVV10": -5.3, "CCSD(T) on a cluster": -5.8, "HSE06-D3(BJ)": -4.6, "rev-vdW-DF2": -4.3, "RPBE": -7.4, "ωB97M-V": -5.7}, "spread_in_decades": 1.5}]}, {"of": "From the adsorbed complex over the saddle. The molecule can desorb instead, so this doesn't rank gases by how readily they react.", "rates": [{"celsius": 300, "log10_per_second": {"r²SCAN+rVV10": 0.1, "CCSD(T) on a cluster": -1.6, "HSE06-D3(BJ)": -0.6, "rev-vdW-DF2": 1.8, "RPBE": null, "ωB97M-V": -1.5}, "spread_in_decades": 3.4}, {"celsius": 400, "log10_per_second": {"r²SCAN+rVV10": 2.2, "CCSD(T) on a cluster": 0.7, "HSE06-D3(BJ)": 1.6, "rev-vdW-DF2": 3.6, "RPBE": null, "ωB97M-V": 0.8}, "spread_in_decades": 2.9}, {"celsius": 500, "log10_per_second": {"r²SCAN+rVV10": 3.7, "CCSD(T) on a cluster": 2.4, "HSE06-D3(BJ)": 3.2, "rev-vdW-DF2": 4.9, "RPBE": null, "ωB97M-V": 2.5}, "spread_in_decades": 2.5}]}, {"of": "Backwards from the path's end over the saddle. The molecule can desorb instead, so this doesn't rank gases by how readily they react.", "rates": [{"celsius": 300, "log10_per_second": {"r²SCAN+rVV10": null, "CCSD(T) on a cluster": 5.8, "HSE06-D3(BJ)": 5.8, "rev-vdW-DF2": null, "RPBE": null, "ωB97M-V": 6.3}}, {"celsius": 400, "log10_per_second": {"r²SCAN+rVV10": null, "CCSD(T) on a cluster": 6.7, "HSE06-D3(BJ)": 6.7, "rev-vdW-DF2": null, "RPBE": null, "ωB97M-V": 7.1}}, {"celsius": 500, "log10_per_second": {"r²SCAN+rVV10": null, "CCSD(T) on a cluster": 7.4, "HSE06-D3(BJ)": 7.4, "rev-vdW-DF2": null, "RPBE": null, "ωB97M-V": null}}]}]}, "states": {"about": "All of these are r²SCAN+rVV10's, unless a key names another method. An atom's number is its place in the cell, and a bonded neighbour is any atom within about 1.3 times the sum of the covalent radii, which at a saddle can be a mere contact. Energies count from the surface before the step, with any arriving gas far away. An imaginary wavenumber is from DFT's curvature along a direction that the optimiser's model gave, so its size is a lower limit. Stiff vibrations are the harmonic ones above 1300 cm⁻¹, of the atoms around the reacting bonds alone. Bader's charges are left out where their basins were doubtful, and on a slab with covalent bonds between like atoms, where their signs can mislead. Löwdin's are on another scale, and are too positive by the electrons that their orbitals miss, as their mean shows. A slab's gap and edges are those of the whole thin slab at its k-points, surface states and underside included, so they aren't the material's own. Those points omit Γ, so they can overstate even the slab's gap, and serve only to compare states. Where a molecule has no bound empty level, its LUMO is a state of its box. The dipole is the whole cell's, and is positive where its positive end is on top.", "in_order": [{"state": "the surface before the step", "is": "a minimum", "lengths_Å": {"Sn11–H159": 1.72}, "stiff_vibrations_per_cm": [1851, 2051], "bonded_neighbours_Å": {"Sn11": "H159 1.72, Ge23 2.61, Ge27 2.61, Ge12 2.67", "H159": "Sn11 1.72"}, "loewdin_charges_e": {"Sn11": 0.34, "H159": -0.07, "mean of all atoms": 0.03}, "gap_eV": {"r²SCAN+rVV10": 1.78, "HSE06-D3(BJ)": 2.17}, "band_edges_from_the_vacuum_eV": {"r²SCAN+rVV10": {"highest_filled": -5.12, "lowest_empty": -3.34}, "HSE06-D3(BJ)": {"highest_filled": -5.29, "lowest_empty": -3.12}}, "dipole_e_Å": 0.19}, {"state": "the arriving gas", "is": "a molecule of Ge₂H₆", "lengths_Å": {"H166–Ge162": 3.26, "Ge161–Ge162": 2.4, "Ge161–H166": 1.52}, "stiff_vibrations_per_cm": [2136, 2141, 2145, 2146, 2155, 2156], "bonded_neighbours_Å": {"Ge161": "H168 1.52, H167 1.52, H166 1.52, Ge162 2.40", "Ge162": "H164 1.52, H165 1.52, H163 1.52, Ge161 2.40", "H166": "Ge161 1.52"}, "loewdin_charges_e": {"Ge161": 0.28, "Ge162": 0.28, "H166": -0.04, "mean of all atoms": 0.04}, "homo_lumo_gap_eV": {"r²SCAN+rVV10": 6.99, "HSE06-D3(BJ)": 7.16}}, {"state": "the adsorbed complex", "is": "a minimum off the path, the lowest that was found with the gas whole, which may lie at another site", "energy_eV": -0.35, "lengths_Å": {"H166–Ge162": 3.28, "Ge161–Ge162": 2.41, "Ge161–H166": 1.53, "Ge161–H154": 2.85, "Ge162–H154": 2.85}, "stiff_vibrations_per_cm": [1850, 2053, 2104, 2113, 2127, 2133, 2134, 2141], "bonded_neighbours_Å": {"H154": "Ge10 1.54", "Ge161": "H168 1.53, H166 1.53, H167 1.53, Ge162 2.41", "Ge162": "H165 1.53, H164 1.53, H163 1.53, Ge161 2.41", "H166": "Ge161 1.53"}, "loewdin_charges_e": {"H154": -0.04, "Ge161": 0.25, "Ge162": 0.25, "H166": -0.03, "mean of all atoms": 0.03}, "gap_eV": {"r²SCAN+rVV10": 1.78, "HSE06-D3(BJ)": 2.17}, "dipole_e_Å": 0.19}, {"state": "the path's start", "is": "a minimum", "energy_eV": -0.31, "lengths_Å": {"Ge161–Sn11": 4.59, "Ge161–H159": 3.38, "H166–Ge162": 3.27, "Ge161–Ge162": 2.41, "Ge161–H166": 1.53, "Sn11–H159": 1.72}}, {"state": "the saddle", "is": "a saddle", "energy_eV": 1.26, "lengths_Å": {"Ge161–Sn11": 4.58, "Ge161–H159": 3.19, "H166–Ge162": 2.08, "Ge161–Ge162": 2.67, "Ge161–H166": 1.58, "Sn11–H159": 1.72}, "angles_deg": {"Ge162–Ge161–Sn11": 142, "H166–Ge161–Sn11": 161, "H159–Sn11–Ge161": 29, "Ge162–Ge161–H159": 151, "H166–Ge161–H159": 157, "Sn11–H159–Ge161": 136, "Ge161–Ge162–H166": 36, "Ge161–H166–Ge162": 92}, "imaginary_wavenumber_per_cm": 236, "stiff_vibrations_per_cm": [1838, 1921, 1978, 1995, 2052, 2097, 2131, 2143], "bonded_neighbours_Å": {"Sn11": "H159 1.72, Ge27 2.61, Ge23 2.61, Ge12 2.67", "H159": "Sn11 1.72", "Ge161": "H167 1.56, H168 1.56, H166 1.58, Ge162 2.67", "Ge162": "H164 1.53, H163 1.53, H165 1.53, Ge161 2.67", "H166": "Ge161 1.58"}, "loewdin_charges_e": {"Sn11": 0.34, "H159": -0.08, "Ge161": 0.05, "Ge162": 0.46, "H166": -0.01, "mean of all atoms": 0.03}, "gap_eV": {"r²SCAN+rVV10": 1.78, "HSE06-D3(BJ)": 2.17}, "dipole_e_Å": 0.23}, {"state": "the path's end", "is": "a minimum", "energy_eV": 0.53, "lengths_Å": {"Ge161–Sn11": 2.85, "Ge161–H159": 1.59, "H166–Ge162": 1.52, "Ge161–Ge162": 5.25, "Ge161–H166": 3.84, "Sn11–H159": 2.42}, "stiff_vibrations_per_cm": [1867, 1874, 1898, 2050, 2149, 2160, 2168, 2168], "bonded_neighbours_Å": {"Sn11": "Ge23 2.62, Ge27 2.62, Ge12 2.69, Ge161 2.85", "H159": "Ge161 1.59", "Ge161": "H168 1.58, H159 1.59, H167 1.59, Sn11 2.85", "Ge162": "H166 1.52, H163 1.52, H164 1.52, H165 1.52", "H166": "Ge162 1.52"}, "loewdin_charges_e": {"Sn11": 0.46, "H159": -0.05, "Ge161": 0.05, "Ge162": 0.37, "H166": -0.05, "mean of all atoms": 0.03}, "gap_eV": {"r²SCAN+rVV10": 1.78, "HSE06-D3(BJ)": 2.16}, "dipole_e_Å": 0.17}, {"state": "the surface after the step", "is": "a minimum", "lengths_Å": {"Ge161–Sn11": 2.85, "Ge161–H159": 1.59, "Sn11–H159": 2.41}, "stiff_vibrations_per_cm": [1872, 1876, 1895, 2049], "bonded_neighbours_Å": {"Sn11": "Ge23 2.62, Ge27 2.62, Ge12 2.68, Ge161 2.85", "H159": "Ge161 1.59", "Ge161": "H168 1.58, H159 1.59, H167 1.59, Sn11 2.85"}, "loewdin_charges_e": {"Sn11": 0.46, "H159": -0.05, "Ge161": 0.05, "mean of all atoms": 0.03}, "gap_eV": {"r²SCAN+rVV10": 1.78, "HSE06-D3(BJ)": 2.17}, "band_edges_from_the_vacuum_eV": {"r²SCAN+rVV10": {"highest_filled": -5.14, "lowest_empty": -3.36}, "HSE06-D3(BJ)": {"highest_filled": -5.31, "lowest_empty": -3.15}}, "dipole_e_Å": 0.15}, {"state": "the leaving gas", "is": "a molecule of GeH₄", "lengths_Å": {"H166–Ge162": 1.52}, "stiff_vibrations_per_cm": [2165, 2175, 2175, 2175], "bonded_neighbours_Å": {"Ge162": "H164 1.52, H166 1.52, H163 1.52, H165 1.52", "H166": "Ge162 1.52"}, "loewdin_charges_e": {"Ge162": 0.39, "H166": -0.04, "mean of all atoms": 0.04}, "homo_lumo_gap_eV": {"r²SCAN+rVV10": 8.5, "HSE06-D3(BJ)": 8.66}}]}, "structures": {"about": "Positions in Å of the reacting groups and the atoms that hold them, with the vacuum along +z. The slab is periodic in its plane, so two bonded atoms may be printed a cell apart. The minima and saddles are r²SCAN+rVV10's.", "the path's start": "Sn11 8.74 8.00 15.55; Ge12 11.40 8.00 15.39; Ge23 8.09 5.94 14.09; Ge27 8.09 10.07 14.08; H159 8.17 8.01 17.16; Ge161 5.52 6.24 18.29; Ge162 3.26 5.77 18.97; H163 3.11 4.31 19.39; H164 2.89 6.66 20.15; H165 2.27 6.04 17.84; H166 6.50 5.38 19.09; H167 5.84 7.70 18.55; H168 5.75 5.95 16.81", "the saddle": "Sn11 8.73 8.01 15.54; Ge12 11.39 8.00 15.39; Ge23 8.09 5.93 14.08; Ge27 8.09 10.07 14.07; H159 8.12 8.02 17.15; Ge161 5.89 6.39 18.75; Ge162 3.36 5.68 19.17; H163 3.21 4.16 19.24; H164 2.85 6.31 20.47; H165 2.54 6.20 17.99; H166 5.29 5.50 19.91; H167 4.88 7.58 18.86; H168 5.26 5.64 17.54", "the path's end": "Sn11 8.72 8.00 15.54; Ge12 11.40 8.00 15.40; Ge23 8.09 5.92 14.07; Ge27 8.08 10.07 14.07; H159 8.53 6.79 17.63; Ge161 7.60 7.97 18.16; Ge162 2.83 5.94 18.98; H163 2.55 4.62 19.67; H164 2.44 7.09 19.89; H165 2.00 6.02 17.70; H166 4.30 6.04 18.62; H167 8.53 9.14 17.64; H168 6.63 7.97 16.91"}, "notes_on_the_results": {"doubts": ["This path leaves a fragment's three H atoms on its site's side, like an umbrella blown inside out. So the path's reaction energy, and any reverse barrier, are those of a form that lies well above the plain product.", "Another proposed path, which might be lower, came to nothing in DFT. It reacted in another way first."]}, "run_times": ["relaxations with the learned potential PET-MAD and D3(BJ) (160 atoms): 27 s on 8 vCPUs (AMD EPYC).", "search for the step's paths with the learned potential PET-MAD and D3(BJ) (168 atoms): 3,756 s on 16 vCPUs (AMD EPYC).", "r²SCAN+rVV10 relaxation in our DFT code, with the learned potential PET-MAD choosing the steps, 6 runs (160 to 168 atoms): 108 to 398 s each on 16 vCPUs (AMD EPYC, Intel Xeon, Intel Xeon 6975P-C).", "r²SCAN+rVV10 single point in our DFT code, with a search for lower electronic states, 9 runs (160 to 168 atoms): 228 to 750 s each on 16 vCPUs (AMD EPYC, Intel Xeon, Intel Xeon 6975P-C).", "r²SCAN+rVV10 relaxation of a molecule in our DFT code, with the learned potential PET-MAD choosing the steps, 2 runs (5 to 8 atoms): 21 to 66 s each on 8 vCPUs (AMD EPYC, Intel Xeon).", "r²SCAN+rVV10 single point of a molecule in our DFT code, with a search for lower electronic states, 2 runs (5 to 8 atoms): 20 to 58 s each on 8 vCPUs (AMD EPYC, Intel Xeon).", "r²SCAN+rVV10 search for saddles and their ends in our DFT code, with the learned potential PET-MAD choosing the steps (168 atoms): 40,625 s on 16 vCPUs (Intel Xeon).", "rev-vdW-DF2 single point of a molecule in our DFT code, with a search for lower electronic states, 2 runs (5 to 8 atoms): 13 to 14 s each on 8 vCPUs (AMD EPYC).", "RPBE single point of a molecule in our DFT code, with a search for lower electronic states, 2 runs (5 to 8 atoms): 6 to 11 s each on 8 vCPUs (AMD EPYC, Intel Xeon).", "HSE06-D3(BJ) single point of a molecule in our DFT code, with a search for lower electronic states, 2 runs (5 to 8 atoms): 18 to 22 s each on 8 vCPUs (AMD EPYC, Intel Xeon).", "ωB97M-V single point of a molecule in our DFT code, with a search for lower electronic states, 2 runs (5 to 8 atoms): 38 to 39 s each on 8 vCPUs (AMD EPYC).", "rev-vdW-DF2 single point in our DFT code, with a search for lower electronic states, 2 runs (160 to 163 atoms): 245 to 281 s each on 16 vCPUs (AMD EPYC, Intel Xeon).", "RPBE single point in our DFT code, with a search for lower electronic states, 2 runs (160 to 163 atoms): 212 to 249 s each on 16 vCPUs (AMD EPYC, Intel Xeon).", "a run of our DFT code that needed more memory, 2 runs (160 atoms): 667 to 1,033 s each on 16 vCPUs (AMD EPYC, Intel Xeon).", "HSE06-D3(BJ) single point in our DFT code, with a search for lower electronic states (160 atoms): 2,155 s on 32 vCPUs (Intel Xeon).", "ωB97M-V single point in our DFT code, with a search for lower electronic states (160 atoms): 3,157 s on 32 vCPUs (AMD EPYC).", "rev-vdW-DF2 single points on 4 structures in our DFT code, with a search for lower electronic states (168 atoms): 1,218 s on 16 vCPUs (Intel Xeon 6975P-C).", "RPBE single points on 4 structures in our DFT code, with a search for lower electronic states (168 atoms): 1,470 s on 16 vCPUs (Intel Xeon 6975P-C).", "HSE06-D3(BJ) single points on 4 structures in our DFT code, with a search for lower electronic states (168 atoms): 181 s on one H100.", "ωB97M-V single points on 4 structures in our DFT code, with a search for lower electronic states (168 atoms): 513 s on one H100.", "r²SCAN+rVV10 force constants by finite differences in our DFT code, 5 runs (160 to 168 atoms): 1,401 to 8,938 s each on 16 vCPUs (AMD EPYC, Intel Xeon).", "r²SCAN+rVV10 force constants by finite differences in our DFT code, 2 runs (5 to 8 atoms): 62 to 106 s each on 8 vCPUs (AMD EPYC).", "search for the lowest product with the learned potential PET-MAD and D3(BJ) (168 atoms): 286 s on 16 vCPUs (AMD EPYC).", "HSE06-D3(BJ) single point in our DFT code, with a search for lower electronic states (163 atoms): 40 s on one H100.", "ωB97M-V single point in our DFT code, with a search for lower electronic states (163 atoms): 127 s on one H100.", "single points of a molecule or a capped cluster in HSE06-D3(BJ), ωB97M-V, r²SCAN+rVV10, in a triple-zeta basis, in our DFT code, 7 runs (5 to 22 atoms): 3 to 43 s each on 8 vCPUs (AMD EPYC, AMD EPYC 9755, Intel Xeon).", "CCSD(T) of a molecule or a capped cluster in a triple-zeta basis, with MP2 in a quadruple-zeta one, in our DFT code, 2 runs (14 to 17 atoms): 44 to 99 s each on 16 vCPUs (Intel Xeon, Intel Xeon 6975P-C).", "CCSD(T) of a molecule or a capped cluster in a triple-zeta basis, with MP2 in a quadruple-zeta one, in our DFT code, 2 runs (5 to 8 atoms): 8 to 20 s each on 8 vCPUs (AMD EPYC, Intel Xeon).", "CCSD(T) of a molecule or a capped cluster in a triple-zeta basis, with MP2 in a quadruple-zeta one, in our DFT code, 3 runs (22 atoms): 119 to 217 s each on 32 vCPUs (Intel Xeon)."]}